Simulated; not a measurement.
{"formula": "SrLaAlS4", "space_group": "P2_1/m", "property": "infrared spectrum", "method": {"name": "r²SCAN, from the harmonic vibrations at Γ and the Born charges", "program": "dft", "known_error": "In our tests of r²SCAN on 200 measured infrared and Raman lines of 41 crystals, half of the frequencies were within 1.6% and nine in ten within 7%, soft ones worst, but no intensity was compared with a measurement."}, "notes": ["By symmetry, the optical modes are 13Ag + 8Bg, seen in Raman spectra alone; and 7Au + 11Bu, seen in infrared spectra alone.", "Only a few kinds of bond are examined in naming a mode's motion, so it may also stretch others.", "The lines are at their harmonic, transverse frequencies, and a negative one is imaginary. Stability away from Γ wasn't calculated. Intensities are areas, averaged over directions and for a mole of the formula as it's written. A relative one has the largest as 100, and is null where symmetry forbids the line. Brackets give the direction of the field that is absorbed. Only the main shares of the kinetic energy are given.", "The remaining notes are on the crystal's structure and ground state.", "The gap in r²SCAN is typically 20 to 30% too narrow, by our tests."], "caution": "Some of these results are doubtful; see the notes after them.", "structure": {"cell": {"a": 6.668, "b": 6.667, "c": 8.18, "beta": 107.58}, "sites": [["Sr", "2e", 0.2366, 0.25, 0.434], ["La", "2e", 0.2776, 0.25, 0.9466], ["Al", "2e", 0.7327, 0.25, 0.8066], ["S", "2e", 0.9214, 0.25, 0.0832], ["S", "2e", 0.9314, 0.25, 0.6327], ["S", "4f", 0.4969, 0.0035, 0.246]], "relaxed_in": "r²SCAN", "starting_structure": "a calculated one from the Alexandria database"}, "values": {"infrared_active_lines": 18, "strongest_line_cm-1": null, "as_calculated_for_the_unstable_structure": {"strongest_line_cm-1": 161, "its_intensity_km_per_mol": 455, "total_intensity_km_per_mol": 2893, "highest_polar_longitudinal_frequency_cm-1": 518, "lines": [{"frequency_cm-1": -58, "symmetry": "Au (∥ b)", "relative_intensity": 45, "raman_active": false, "kinetic_energy": "S 79%, La 16%"}, {"frequency_cm-1": 29, "symmetry": "Bg", "relative_intensity": null, "raman_active": true, "kinetic_energy": "Sr 46%, S 29%, La 25%"}, {"frequency_cm-1": 36, "symmetry": "Au (∥ b)", "relative_intensity": 4, "raman_active": false, "kinetic_energy": "Sr 62%, La 20%, S 18%"}, {"frequency_cm-1": 75, "symmetry": "Bg", "relative_intensity": null, "raman_active": true, "kinetic_energy": "La 52%, Sr 34%"}, {"frequency_cm-1": 84, "symmetry": "Ag", "relative_intensity": null, "raman_active": true, "kinetic_energy": "Sr 61%, La 28%"}, {"frequency_cm-1": 87, "symmetry": "Bu (⊥ b)", "relative_intensity": 3, "raman_active": false, "kinetic_energy": "Sr 68%, La 29%"}, {"frequency_cm-1": 89, "symmetry": "Ag", "relative_intensity": null, "raman_active": true, "kinetic_energy": "La 57%, Sr 36%"}, {"frequency_cm-1": 96, "symmetry": "Ag", "relative_intensity": null, "raman_active": true, "kinetic_energy": "La 54%, S 21%, Sr 16%"}, {"frequency_cm-1": 100, "symmetry": "Bg", "relative_intensity": null, "raman_active": true, "kinetic_energy": "S 75%"}, {"frequency_cm-1": 106, "symmetry": "Au (∥ b)", "relative_intensity": 0, "raman_active": false, "kinetic_energy": "S 79%", "motion": "turns AlS₄ groups"}, {"frequency_cm-1": 119, "symmetry": "Bg", "relative_intensity": null, "raman_active": true, "kinetic_energy": "S 69%, Al 23%"}, {"frequency_cm-1": 121, "symmetry": "Ag", "relative_intensity": null, "raman_active": true, "kinetic_energy": "Sr 64%, La 19%"}, {"frequency_cm-1": 145, "symmetry": "Bu (⊥ b)", "relative_intensity": 46, "raman_active": false, "kinetic_energy": "Sr 72%, S 17%"}, {"frequency_cm-1": 155, "symmetry": "Au (∥ b)", "relative_intensity": 16, "raman_active": false, "kinetic_energy": "S 68%, Al 17%", "motion": "stretches La–S"}, {"frequency_cm-1": 160, "symmetry": "Bg", "relative_intensity": null, "raman_active": true, "kinetic_energy": "S 91%", "motion": "turns AlS₄ groups"}, {"frequency_cm-1": 160, "symmetry": "Bu (⊥ b)", "relative_intensity": 49, "raman_active": false, "kinetic_energy": "La 45%, S 34%, Al 22%", "motion": "stretches La–S"}, {"frequency_cm-1": 160, "symmetry": "Ag", "relative_intensity": null, "raman_active": true, "kinetic_energy": "S 57%, Al 25%, Sr 16%", "motion": "shifts AlS₄ groups"}, {"frequency_cm-1": 161, "symmetry": "Bu (⊥ b)", "relative_intensity": 100, "raman_active": false, "kinetic_energy": "S 52%, La 31%", "motion": "stretches La–S"}, {"frequency_cm-1": 169, "symmetry": "Au (∥ b)", "relative_intensity": 4, "raman_active": false, "kinetic_energy": "S 94%", "motion": "bends AlS₄ groups"}, {"frequency_cm-1": 173, "symmetry": "Ag", "relative_intensity": null, "raman_active": true, "kinetic_energy": "S 71%, La 18%"}, {"frequency_cm-1": 179, "symmetry": "Bu (⊥ b)", "relative_intensity": 11, "raman_active": false, "kinetic_energy": "S 96%", "motion": "turns AlS₄ groups"}, {"frequency_cm-1": 181, "symmetry": "Ag", "relative_intensity": null, "raman_active": true, "kinetic_energy": "S 80%", "motion": "turns AlS₄ groups"}, {"frequency_cm-1": 191, "symmetry": "Au (∥ b)", "relative_intensity": 49, "raman_active": false, "kinetic_energy": "S 88%", "motion": "bends AlS₄ groups"}, {"frequency_cm-1": 198, "symmetry": "Bg", "relative_intensity": null, "raman_active": true, "kinetic_energy": "S 97%", "motion": "bends AlS₄ groups"}, {"frequency_cm-1": 203, "symmetry": "Bg", "relative_intensity": null, "raman_active": true, "kinetic_energy": "S 87%", "motion": "bends AlS₄ groups"}, {"frequency_cm-1": 216, "symmetry": "Ag", "relative_intensity": null, "raman_active": true, "kinetic_energy": "S 93%", "motion": "bends AlS₄ groups"}, {"frequency_cm-1": 236, "symmetry": "Bu (⊥ b)", "relative_intensity": 23, "raman_active": false, "kinetic_energy": "S 89%", "motion": "bends AlS₄ groups"}, {"frequency_cm-1": 248, "symmetry": "Bu (⊥ b)", "relative_intensity": 17, "raman_active": false, "kinetic_energy": "S 79%", "motion": "bends AlS₄ groups"}, {"frequency_cm-1": 264, "symmetry": "Ag", "relative_intensity": null, "raman_active": true, "kinetic_energy": "S 89%", "motion": "bends AlS₄ groups"}, {"frequency_cm-1": 281, "symmetry": "Ag", "relative_intensity": null, "raman_active": true, "kinetic_energy": "S 88%", "motion": "bends AlS₄ groups"}, {"frequency_cm-1": 290, "symmetry": "Bu (⊥ b)", "relative_intensity": 20, "raman_active": false, "kinetic_energy": "S 89%", "motion": "bends AlS₄ groups"}, {"frequency_cm-1": 371, "symmetry": "Ag", "relative_intensity": null, "raman_active": true, "kinetic_energy": "S 99%", "motion": "stretches Al–S symmetrically"}, {"frequency_cm-1": 374, "symmetry": "Bu (⊥ b)", "relative_intensity": 9, "raman_active": false, "kinetic_energy": "S 99%", "motion": "stretches Al–S symmetrically"}, {"frequency_cm-1": 438, "symmetry": "Au (∥ b)", "relative_intensity": 69, "raman_active": false, "kinetic_energy": "Al 61%, S 39%", "motion": "stretches Al–S antisymmetrically"}, {"frequency_cm-1": 441, "symmetry": "Bg", "relative_intensity": null, "raman_active": true, "kinetic_energy": "Al 60%, S 39%", "motion": "stretches Al–S antisymmetrically"}, {"frequency_cm-1": 461, "symmetry": "Ag", "relative_intensity": null, "raman_active": true, "kinetic_energy": "Al 60%, S 39%", "motion": "stretches Al–S antisymmetrically"}, {"frequency_cm-1": 464, "symmetry": "Bu (⊥ b)", "relative_intensity": 81, "raman_active": false, "kinetic_energy": "Al 61%, S 38%", "motion": "stretches Al–S antisymmetrically"}, {"frequency_cm-1": 489, "symmetry": "Bu (⊥ b)", "relative_intensity": 90, "raman_active": false, "kinetic_energy": "Al 64%, S 36%", "motion": "stretches Al–S antisymmetrically"}, {"frequency_cm-1": 491, "symmetry": "Ag", "relative_intensity": null, "raman_active": true, "kinetic_energy": "Al 65%, S 34%", "motion": "stretches Al–S antisymmetrically"}]}}, "ground_state": {"method": "r²SCAN", "program": "dft", "energy_above_hull_meV_per_atom": 28, "magnetic_order": "none"}, "notes_on_the_results": {"notes": ["The second strongest line, at 489 cm⁻¹, is 90% as strong as the strongest, so a small error could make them change places. No line or strength counts as a value, since the structure is unstable.", "The Born charges, as means over directions and each element's atoms, are 2.78 for Sr, 3.78 for La, 2.17 for Al and −2.18 for S. A line's dipole needn't follow from the mean Born charges, since their principal values run from 2.43 to 3.48 for Sr, from 1.82 to 2.65 for Al and from −2.83 to −1.54 for S.", "An imaginary frequency means that in r²SCAN the crystal would distort along that vibration. Moving the atoms along the vibration at 58i cm⁻¹ would lower the space group to P2_1."]}, "run_times": {"this_property": ["r²SCAN DFPT Γ-point phonons, permittivity and Born charges with their ground state (14 atoms, 48 k-points, further k-points of its own for the field's response): 80 s on 16 vCPUs (Intel Xeon)."]}}